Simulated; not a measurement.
{"formula": "Ga2Ti2O7", "space_group": "P2_1/c", "property": "lattice thermal conductivity", "of": {"temperature_K": 300}, "method": {"name": "the phonons' Boltzmann equation by relaxation times, with three-phonon and isotope scattering, and wave-like tunnelling between branches, on forces from r²SCAN", "program": "The DFT code and phono3py 4.13, with our own scripts for the force constants", "known_error": "In our tests near 300 K, some in PBEsol, crystals that were too anharmonic for this method or had imaginary modes came out at 0.3 to 4 times the measured value."}, "notes": ["The crystal is taken as perfectly ordered, and any mixing of its elements on one kind of site, as in a solid solution, would usually lower the conductivity, and greatly if their masses differ widely.", "An element's sites are numbered in the order in which the structure lists them.", "Wavevectors q are in the reciprocal axes of the conventional cell.", "The remaining notes are on the crystal's structure and ground state.", "In a wide-gap oxide of Ti, V, Nb, Ta, Mo or W, the gap in r²SCAN is typically 0 to 15% below the measured edge of absorption, by our tests."], "caution": "Some of these results are doubtful; see the notes after them.", "values": {"conductivity_W_per_m_K": null}, "structure": {"cell": {"a": 5.208, "b": 9.813, "c": 5.453, "beta": 98.59}, "sites": [["Ga", "4e", 0.3328, 0.187, 0.6557], ["Ti", "4e", 0.1673, 0.6167, 0.3273], ["O", "2a", 0, 0, 0], ["O", "4e", 0.0962, 0.2239, 0.3457], ["O", "4e", 0.3093, 0.001, 0.647], ["O", "4e", 0.431, 0.7172, 0.5244]], "relaxed_in": "r²SCAN", "starting_structure": "a calculated one from the Alexandria database"}, "ground_state": {"method": "r²SCAN", "program": "dft", "energy_above_hull_meV_per_atom": 97, "magnetic_order": "none"}, "notes_on_the_results": {"notes": ["The conductivity isn't settled, since the fitted force constants give imaginary phonons, among them one of 16i cm⁻¹ at q = (0, 1/2, 0) (in the Brillouin zone of P2_1/c), with 41% of its kinetic energy on Ti, 34% on O (13% on O3) and 25% on Ga, so the crystal may be unstable at 0 K in this method, though the error from the fit or the k-points can be as large in a soft mode.", "With the imaginary modes simply left out, phono3py gives 3.5 W/(m K) at 300 K, as a mean over directions, with principal values from 3.1 to 4.1. That is by relaxation times and tunnelling, and without four-phonon scattering. It may be far off, and counts as no value. In our test in DFT, five real crystals with modes of up to 110i cm⁻¹ came out at 0.3 to 1.9 times their measured conductivities.", "In its harmonic spectrum, by frozen waves, a mode at Γ or on the zone's boundary is too soft, beside the calculation's noise, to be sure of its frequency or that it's real."]}, "run_times": {"this_property": ["Drawing of randomly displaced supercells: 3 s on 4 vCPUs (AMD EPYC).", "r²SCAN single point, 66 runs: from 9 s (110 atoms, 2 k-points) to 37 s (110 atoms, 2×2×2 k-mesh) on 16 vCPUs (AMD EPYC), summing to 22 min.", "r²SCAN single point, 8 runs (66 atoms, 4 k-points): 19 to 25 s each on 4 vCPUs (AMD EPYC), summing to 2.9 min.", "r²SCAN DFPT permittivity and Born charges with their ground state (22 atoms, 40 k-points, further k-points of its own for the field's response): 18 s on 16 vCPUs (AMD EPYC).", "phono3py, harmonic phonons, after a fit of force constants to given forces (22 atoms, 315 q-points): 2.3 min on 16 vCPUs (Intel Xeon).", "phono3py, phonon Boltzmann transport by relaxation times with three-phonon scattering, after a fit of force constants to given forces (22 atoms, 315 q-points): 4.8 min on 16 vCPUs (Intel Xeon).", "Together these used 8.1 vCPU-hours."]}}